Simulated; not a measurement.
{"material": "amorphous Si₇₇Y₂₃ oxide", "family": "silicate glasses and oxynitrides", "design": {"base": "Si", "second": "Y", "second_percent": 23, "third": null, "third_percent": 0, "fourth": null, "fourth_percent": 0, "nitrogen": 0}, "nominal_atomic_percent": {"O": 65.34, "Si": 26.69, "Y": 7.97}, "method": "One cell of this glass, which learned potentials quenched from the melt and DFT then relaxed. One cell's values scatter about the glass's. Springs kept the hot anions from pairing. So fast a quench leaves more disorder than a real glass has, and the composition may really crystallise or unmix. VASP then calculated the cells in r²SCAN+rVV10 at one k-point, without spin. A cell counts as relaxed if no force is over 0.15 eV/Å. A learned potential proposes how the ions follow a strain or a field, and directions in which it slides are pinned. That can leave one cell's modulus a fifth too high. The moduli are Voigt's averages, an upper bound. Neighbours are counted within 1.32 times the cation's usual distance to its three nearest anions, and their means are over the cations. The mean bond length averages each kind of bond's median. The formation energy is from the elements' crystals and molecules, whose runs had their own cutoff and k-meshes, with no correction. The electrons' responses are plain r²SCAN's. The spectrum is of independent electrons on a finer mesh, with the empty bands raised by HSE06's shift. Tauc's line is fitted where α is 30,000 to 200,000 per cm, and no gap is given where it ends well below the cells' lowest transitions. The index is at 633 nm, from ε∞ in a finite field, with that spectrum's dispersion.", "check_against_measurements": {"summary": "Against measurements on dense films and bulk glasses of oxides and oxynitrides, this method's mean error, and its root-mean-square error in a change, were: density 1% low and 5% (45 cases); Young's modulus 18% low and 21% (29 cases); index 1% high and 3% (34 cases); dielectric constant κ 3% low and 37% (76 cases); Tauc gap 13% low and 23% (31 cases, and 1 with no value). Over amorphous materials of all sorts, they were 1% high and 2% for 50 bond lengths, and 1% high and 13% for 53 coordination numbers. No formation energy or thermal conductivity was compared.", "properties": {"density": {"bar": "met", "least_change_taken_as_resolved": "12%"}, "Young's modulus": {"bar": "missed, with an error in a change of 21% (23% among films), against a bar of 11% and 64% for predicting no change", "least_change_taken_as_resolved": "26%"}, "refractive index": {"bar": "missed, with an error in a change of 4.1% among films, against a bar of 3.5% and 19% for predicting no change", "least_change_taken_as_resolved": "7%"}, "dielectric constant κ": {"bar": "missed, with an error in a change of 37% (45% among films), against a bar of 15% and 90% for predicting no change", "least_change_taken_as_resolved": "57%"}, "Tauc gap": {"bar": "missed, with an error in a change of 23%, against a bar of 9% and 39% for predicting no change", "least_change_taken_as_resolved": "26%"}, "mean bond length": {"bar": "missed, with an error in a change of 2.7% among films, against a bar of 2% and 22% for predicting no change", "least_change_taken_as_resolved": "4%"}, "mean coordination number": {"bar": "missed, with an error in a change of 13% (15% among films), against a bar of 10% and 69% for predicting no change", "least_change_taken_as_resolved": "17%"}}}, "atoms_in_the_cell": {"O": 64, "Si": 26, "Y": 8}, "density_g_per_cm3": 2.777, "youngs_modulus_gpa": 61.13, "mean_coordination": 4.5, "mean_bond_length_angstrom": 1.83, "formation_energy_ev_per_atom": -3.142, "bulk_modulus_gpa": 40.183, "shear_modulus_gpa": 24.521, "failures": [], "structure_from_the_learned_potential": {"cubic_cell_side_angstrom": 11.429, "positions_angstrom": {"O": [[10.849, 8.944, 2.739], [3.213, 9.322, 0.6], [9.586, 1.692, 8.253], [8.304, 8.136, 3.99], [0.25, 11.217, 4.948], [5.797, 4.948, 7.538], [5.819, 7.121, 3.258], [10.71, 5.421, 6.436], [4.62, 3.531, 9.411], [10.705, 2.334, 3.255], [8.918, 11.09, 6.658], [8.383, 2.263, 2.599], [9.562, 4.621, 3.239], [7.178, 8.923, 1.734], [9.917, 7.839, 7.585], [7.271, 1.722, 7.098], [4.222, 9.152, 7.451], [1.931, 9.225, 9.58], [10.065, 9.435, 0.177], [7.888, 10.659, 11.208], [8.448, 8.489, 9.721], [8.184, 3.941, 8.136], [11.424, 11.368, 7.473], [2.844, 7.18, 10.654], [3.476, 5.939, 4.198], [7.132, 0.233, 2.017], [0.886, 8.192, 0.51], [4.102, 10.715, 5.306], [2.245, 2.387, 8.575], [1.723, 5.303, 0.704], [11.295, 2.238, 6.175], [7.475, 1.938, 9.763], [0.514, 3.938, 9.608], [1.051, 6.923, 7.404], [3.685, 8.511, 3.85], [6.654, 4.963, 10.065], [0.892, 1.298, 10.52], [2.461, 3.948, 2.768], [3.6, 6.854, 1.776], [9.207, 3.603, 0.7], [3.995, 10.831, 2.644], [9.944, 6.254, 9.67], [5.451, 10.56, 0.453], [0.863, 10.937, 1.046], [1.782, 4.205, 5.387], [2.372, 3.149, 11.321], [3.229, 5.356, 8.013], [4.15, 0.419, 7.731], [9.662, 10.717, 9.288], [2.162, 1.087, 6.31], [7.428, 0.702, 4.689], [10.25, 6.946, 1.228], [6.044, 9.629, 3.926], [9.401, 11.235, 3.267], [10.934, 7.83, 5.286], [5.762, 3.165, 0.431], [4.372, 5.285, 11.341], [3.228, 0.474, 0.27], [1.487, 1.845, 1.715], [7.735, 6.534, 8.199], [0.711, 5.693, 3.71], [0.001, 3.824, 1.474], [4.033, 2.992, 6.945], [6.296, 10.725, 6.702]], "Si": [[4.436, 9.945, 3.94], [4.663, 10.554, 6.848], [7.102, 5.095, 8.504], [9.843, 3.343, 2.223], [3.191, 1.674, 7.407], [6.92, 10.352, 1.039], [9.039, 7.252, 8.841], [0.573, 0.8, 6.195], [8.095, 2.343, 8.376], [9.041, 9.794, 10.44], [3.946, 10.673, 1.014], [9.915, 0.148, 7.973], [6.877, 8.381, 3.272], [3.113, 6.089, 0.44], [2.155, 4.993, 4.0], [7.419, 0.359, 6.278], [1.505, 2.717, 10.011], [1.636, 0.772, 0.455], [1.646, 3.589, 1.381], [5.351, 4.179, 10.721], [2.129, 8.661, 11.045], [10.877, 8.471, 1.175], [4.408, 4.229, 7.955], [8.129, 0.787, 3.225], [4.166, 7.072, 3.262], [11.014, 7.016, 6.686]], "Y": [[9.905, 9.675, 4.798], [10.23, 6.718, 3.399], [7.536, 2.146, 0.413], [0.117, 0.38, 2.85], [1.205, 4.604, 7.516], [10.786, 5.195, 11.275], [2.886, 7.747, 8.32], [11.007, 3.857, 4.84]]}}, "structure_relaxed_by_dft": {"cubic_cell_side_angstrom": 11.381, "positions_angstrom": {"O": [[10.841, 8.911, 2.742], [3.125, 9.267, 0.656], [9.592, 1.716, 8.268], [8.272, 8.088, 3.989], [0.247, 11.129, 4.941], [5.805, 4.907, 7.486], [5.783, 7.085, 3.248], [10.657, 5.417, 6.392], [4.591, 3.523, 9.363], [10.672, 2.274, 3.222], [8.918, 11.063, 6.671], [8.354, 2.228, 2.574], [9.517, 4.573, 3.217], [7.168, 8.868, 1.717], [9.862, 7.853, 7.535], [7.307, 1.783, 7.034], [4.236, 9.109, 7.404], [1.948, 9.201, 9.525], [9.958, 9.408, 0.233], [7.833, 10.681, 11.169], [8.375, 8.51, 9.675], [8.217, 3.978, 8.127], [0.047, 11.319, 7.481], [2.839, 7.149, 10.613], [3.457, 5.904, 4.212], [7.052, 0.211, 2.038], [0.812, 8.111, 0.428], [4.12, 10.715, 5.291], [2.224, 2.394, 8.51], [1.708, 5.268, 0.694], [11.218, 2.192, 6.145], [7.41, 1.958, 9.688], [0.505, 3.949, 9.556], [1.042, 6.912, 7.392], [3.658, 8.493, 3.852], [6.621, 4.957, 10.025], [0.852, 1.306, 10.446], [2.471, 3.913, 2.75], [3.553, 6.83, 1.791], [9.172, 3.546, 0.661], [3.964, 10.808, 2.634], [9.905, 6.294, 9.637], [5.398, 10.45, 0.443], [0.833, 10.865, 0.99], [1.767, 4.142, 5.375], [2.368, 3.128, 11.253], [3.225, 5.346, 7.956], [4.135, 0.427, 7.725], [9.669, 10.705, 9.299], [2.169, 1.083, 6.249], [7.425, 0.678, 4.684], [10.159, 6.912, 1.256], [6.028, 9.594, 3.9], [9.357, 11.151, 3.226], [10.916, 7.816, 5.255], [5.747, 3.111, 0.421], [4.364, 5.248, 11.327], [3.2, 0.45, 0.221], [1.482, 1.814, 1.682], [7.682, 6.554, 8.167], [0.707, 5.633, 3.694], [11.379, 3.795, 1.462], [4.032, 2.983, 6.884], [6.302, 10.707, 6.723]], "Si": [[4.423, 9.925, 3.929], [4.668, 10.529, 6.835], [7.09, 5.098, 8.47], [9.805, 3.3, 2.193], [3.183, 1.676, 7.356], [6.868, 10.298, 1.039], [8.985, 7.278, 8.802], [0.585, 0.774, 6.171], [8.101, 2.377, 8.339], [8.985, 9.793, 10.418], [3.899, 10.614, 1.008], [9.922, 0.172, 7.978], [6.852, 8.332, 3.256], [3.101, 6.06, 0.447], [2.149, 4.938, 3.994], [7.423, 0.38, 6.279], [1.49, 2.719, 9.947], [1.61, 0.754, 0.411], [1.641, 3.558, 1.368], [5.333, 4.147, 10.68], [2.093, 8.619, 10.99], [10.805, 8.43, 1.184], [4.402, 4.215, 7.901], [8.089, 0.76, 3.209], [4.132, 7.045, 3.272], [10.967, 7.009, 6.658]], "Y": [[9.838, 9.628, 4.805], [10.18, 6.672, 3.415], [7.512, 2.078, 0.385], [0.133, 0.316, 2.835], [1.191, 4.599, 7.479], [10.733, 5.196, 11.227], [2.899, 7.717, 8.274], [10.932, 3.8, 4.815]]}}, "run_times": ["melt and quench on the learned potential PET-MAD-S 1.6 (with VASP's single points, to correct its pressure), 6 runs (98 to 101 atoms): 4,347 to 7,989 s each on 4 vCPUs (AMD EPYC, Intel Xeon).", "r²SCAN+rVV10 relaxation in VASP, 6 runs (98 to 101 atoms): 223 to 886 s each on 16 vCPUs (AMD EPYC, Intel Xeon).", "r²SCAN response to a field in VASP, 4 runs (101 atoms): 926 to 1,948 s each on 16 vCPUs (AMD EPYC, Intel Xeon).", "r²SCAN+rVV10 force constants in VASP, 4 runs (101 atoms): 650 to 3,383 s each on 16 vCPUs (AMD EPYC).", "r²SCAN+rVV10 elastic constants in VASP, 6 runs (98 to 101 atoms): 940 to 1,371 s each on 16 vCPUs (AMD EPYC).", "HSE06 levels in VASP, 4 runs (101 atoms): 181 to 242 s each on 16 vCPUs (AMD EPYC).", "r²SCAN optical spectrum in VASP, 4 runs (101 atoms): 385 to 689 s each on 16 vCPUs (AMD EPYC, Intel Xeon)."]}